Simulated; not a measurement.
{"title": "an adsorbed WF₅ taking F from the terrace, and leaving as WF₆, on W(110) with 9 F on the cell's terrace", "sort": "a metal adatom's uptake of a ligand, and its desorption", "process": "chemical etching, by neutral molecules or atoms in a vacuum, with no ions, light or solvent", "equation": "*WF₅ + *F → WF₆(g)", "notation": "A star marks an atom or group that is bound to the metal, and (g) one molecule in the gas. The adatom is written with every ligand that touches it, whether or not that also touches the terrace.", "surface": "W(110), with one W adatom as *WF₅, and 9 further F on the terrace in each cell (8.0 per nm²). A learned potential relaxed 240 arrangements, and DFT 3 of the lowest that have just those ligands on the adatom, a further F near it and a whole terrace. The lowest that kept those ligands and the terrace in DFT is used, and another form may be lower.", "series": [{"series": "A metal's adatom takes a ligand from the terrace and desorbs (the element that it takes: F; the atoms of that element that it already has: 5; its other ligands, which are O atoms: 0; the atoms of that element on the cell's terrace: 9)", "what_changes": "the metal and its face", "here": "W on W(110)"}, {"series": "A metal's adatom takes a ligand from the terrace and desorbs (the metal and its face: W on W(110); the element that it takes: F; its other ligands, which are O atoms: 0; the atoms of that element on the cell's terrace: 9)", "what_changes": "the atoms of that element that it already has", "here": 5}, {"series": "A metal's adatom takes a ligand from the terrace and desorbs (the metal and its face: W on W(110); the element that it takes: F; the atoms of that element that it already has: 5; its other ligands, which are O atoms: 0)", "what_changes": "the atoms of that element on the cell's terrace", "here": 9}], "method": {"slab": "The slab was cut from the bulk crystal, with 4 atomic layers. The lowest 2 are held at the bulk's places. For this record DFT relaxed all but the 32 held atoms of the slab's 79 (W₆₅F₁₄), in a periodic cell of 10.95 by 10.95 Å at 109° (1.13 nm²) that is 22.5 Å high.", "dft": "Plane-wave PAW DFT, with a cutoff of 570 eV (around which the plane waves fade out), a 3×3 mesh of k-points centred on Γ, Gaussian smearing of 0.2 eV and a dipole correction. Each gas is one molecule in a box, at the same cutoff. Structures were converged on r²SCAN+rVV10's own forces, to 0.03 eV/Å unless a doubt says otherwise, by our optimiser, in which a learned potential only chooses the next point. Each energy is then a single point with a search for lower electronic states, magnetic ones included. The values in rev-vdW-DF2 and RPBE are such single points on r²SCAN+rVV10's structures, and not those methods' own minima or saddles. RPBE has no dispersion term, so can put a state that dispersion binds, as it does a large adsorbed molecule, far too high.", "search": "Paths were searched with the potential PET-MAD (PET-MAD-S 1.6, learned from r²SCAN without spin), with D3(BJ) added. From 8 choices of reacting atoms it relaxed 379 poses with the bonds half made, tried to climb from 13 of them to saddles, and drove the bonds from 40 other starts, and found 13 paths, repeats included. The choices were of these sorts: with F pulled along the terrace; with F pulled off the terrace. 2 of the lowest paths were then tried in DFT. The record gives the lowest, preferring those without side reactions. Each saddle has a negative curvature in DFT, and was followed down on both sides. A lower path, or another reaction altogether, may exist. Beside those counts, a second search from 47 new starts, with another learned potential, offered DFT one further path. A further search with the first potential set a terrace's F down all around the group, and pulled it in from 6 places where it came to rest. That gave no path, or none that looked clearly better, for DFT to follow. The path leaves out a move of over 1 Å on the terrace. So a learned potential tried 206 hops, turns and uptakes, in search of a whole route, with any minima that the terrace's symmetry or an exchange of like atoms relates taken as one. DFT sized 1 route, by a few steps of relaxation at new minima, and across the proposed modes of new saddles.", "zero_point_terms": "They are harmonic, from the vibrations of 9 atoms at and around the reacting bonds, with all the others held.", "warnings": "The optimiser's points go through the program's interface for dynamics, which can warn of a trajectory's energy whenever the search jumps to an unrelated structure. A real change of electronic state at a given structure shows against its single point, and is then listed as a doubt."}, "known_errors": ["This sort of step hasn't been checked against measurements. In a related check of 14 measured bonds of H, O, Cl and I atoms to metals, r²SCAN+rVV10 overbound by a mean 12% (28% in the four with a halogen), where RPBE erred by 5%.", "In 25 such steps whose site and path were searched again, from other seeds and harder, the barrier moved by a mean 0.09 eV (16%). It fell by 0.1 to 0.2 eV in four, and rose by 0.1 to 0.5 eV in six. ", "Energies are electronic ones, extrapolated to no smearing, with no zero-point, thermal or entropy terms and no spin–orbit coupling. They hold for this slab and coverage, and the slab's size wasn't varied for this case.", "The adatom stands for one that a step edge, an ion or earlier etching has supplied, and the cost of making it isn't included. Real metals often etch through a thicker reacted layer, or as dimers and trimers, which weren't calculated."], "reacting_bonds": {"mechanism_searched": "The adatom binds one more F, which may also stay bound to the terrace. The path ends at the adsorbed WF₆, if that has a minimum, and the desorption is then given only as an energy.", "bonds_to_form": ["W65–F73"], "bonds_free_to_break_or_stay": ["W51–F73", "W63–F73"]}, "outcome": "One saddle was found on the path. The step's largest rise is from the surface before the step to the products apart. The barrier counts from before a move of 1.3 Å to the path's start, whose own saddle wasn't located. At the path's end the new ligand is clear of the terrace.", "values": [{"quantity": "barrier", "definition": "The energy of the saddle less that of the surface before the step. The path itself starts 0.24 eV above the latter, and no saddle between those two was converged.", "eV": {"r²SCAN+rVV10": 1.61, "rev-vdW-DF2": 1.54, "RPBE": 1.67}, "agreement": "The slab's 2 methods with dispersion span 0.07 eV, or 4% of r²SCAN+rVV10's value.", "zero_point_term_to_add_eV": {"r²SCAN+rVV10": 0.0}}, {"quantity": "reverse barrier", "definition": "The energy of the saddle less that of the path's end.", "eV": {"r²SCAN+rVV10": 0.08, "rev-vdW-DF2": 0.08, "RPBE": 0.16}, "agreement": "The slab's 2 methods with dispersion span 0.00 eV.", "zero_point_term_to_add_eV": {"r²SCAN+rVV10": -0.02}}, {"quantity": "largest rise", "definition": "Each method's own largest rise from one state to a later one, between the reactants and the products, among the states that it calculated. In r²SCAN+rVV10 it's from the surface before the step to the products apart.", "eV": {"r²SCAN+rVV10": 3.55, "rev-vdW-DF2": 2.55, "RPBE": 1.67}, "agreement": "The slab's 2 methods with dispersion span 1.00 eV, or 28% of r²SCAN+rVV10's value.", "zero_point_term_to_add_eV": {"r²SCAN+rVV10": 0.01}}, {"quantity": "reaction energy", "definition": "The energy of the products apart less that of the surface before the step. It's negative where the step releases energy. The surface after is the lowest of 3 relaxed forms.", "eV": {"r²SCAN+rVV10": 3.55, "rev-vdW-DF2": 2.55, "RPBE": 0.76}, "agreement": "The slab's 2 methods with dispersion agree on the sign, and span 1.00 eV, or 28% of r²SCAN+rVV10's value. RPBE, without dispersion, has the same sign as r²SCAN+rVV10.", "zero_point_term_to_add_eV": {"r²SCAN+rVV10": 0.01}}, {"quantity": "reaction energy before anything leaves", "definition": "The energy of the path's end less that of the surface before the step. The path's end may not be the adsorbed product's lowest form.", "eV": {"r²SCAN+rVV10": 1.53, "rev-vdW-DF2": 1.47, "RPBE": 1.52}, "agreement": "The slab's 2 methods with dispersion agree on the sign, and span 0.06 eV, or 4% of r²SCAN+rVV10's value. RPBE, without dispersion, has the same sign as r²SCAN+rVV10.", "zero_point_term_to_add_eV": {"r²SCAN+rVV10": 0.02}}, {"quantity": "desorption energy of what leaves", "definition": "The energy of the products apart less that of the path's end. It includes the surface's relaxation afterwards, and no barrier to it was searched for. The path's end may not be the adsorbed product's lowest form.", "eV": {"r²SCAN+rVV10": 2.03, "rev-vdW-DF2": 1.08, "RPBE": -0.76}, "agreement": "The slab's 2 methods with dispersion agree on the sign, and span 0.95 eV, or 47% of r²SCAN+rVV10's value. RPBE, without dispersion, has the opposite sign to r²SCAN+rVV10.", "zero_point_term_to_add_eV": {"r²SCAN+rVV10": -0.01}}, {"quantity": "reaction energy to the lowest adsorbed product found", "definition": "The energy of the lowest adsorbed product found, less that of the surface before the step. It came from a later check, which compared the minima that DFT had already met with any new ones that a learned potential proposed and DFT relaxed. No path to it is given. In it the adatom is on 4 terrace atoms, and has F at 1.89 Å (clear of the terrace), F at 1.99 Å (on 1 terrace atom), F at 2.00 Å (on 1 terrace atom), F at 2.00 Å (on 1 terrace atom), F at 2.17 Å (on 1 terrace atom) and F at 2.25 Å (on 1 terrace atom).", "eV": {"r²SCAN+rVV10": 1.34, "rev-vdW-DF2": 1.3, "RPBE": 1.45}, "agreement": "The slab's 2 methods with dispersion agree on the sign, and span 0.04 eV, or 3% of r²SCAN+rVV10's value. RPBE, without dispersion, has the same sign as r²SCAN+rVV10."}, {"quantity": "desorption energy from the lowest adsorbed product found", "definition": "The energy of the products apart less that of this adsorbed product. No barrier to it was searched for.", "eV": {"r²SCAN+rVV10": 2.22, "rev-vdW-DF2": 1.25, "RPBE": -0.69}, "agreement": "The slab's 2 methods with dispersion agree on the sign, and span 0.97 eV, or 44% of r²SCAN+rVV10's value. RPBE, without dispersion, has the opposite sign to r²SCAN+rVV10."}], "rate_constants": {"about": "log₁₀ of rates in s⁻¹ over one saddle at one site, by harmonic transition-state theory. Each takes its method's energies, and r²SCAN+rVV10's quantum vibrations of the atoms that the zero-point terms cover, with those under 50 cm⁻¹ raised to that. The spread is that of the methods with dispersion. It isn't the whole error, since tunnelling, other paths, anharmonic motion and the other atoms' entropy are left out. None is given where a barrier is too low for the theory, or from a molecule that the method binds by under 3kT. They haven't been checked against measurements, and aren't rates of growth or etching.", "tables": [{"of": "From the surface before the step over the saddle. The products lie above this saddle, so the whole step can be far slower.", "rates": [{"celsius": 25, "log10_per_second": {"r²SCAN+rVV10": -14.8, "rev-vdW-DF2": -13.8, "RPBE": -16.0}, "spread_in_decades": 1.0}, {"celsius": 250, "log10_per_second": {"r²SCAN+rVV10": -3.2, "rev-vdW-DF2": -2.6, "RPBE": -3.8}, "spread_in_decades": 0.6}, {"celsius": 600, "log10_per_second": {"r²SCAN+rVV10": 3.0, "rev-vdW-DF2": 3.4, "RPBE": 2.6}, "spread_in_decades": 0.4}]}, {"of": "Backwards from the path's end over the saddle.", "rates": [{"celsius": 25, "log10_per_second": {"r²SCAN+rVV10": 11.3, "rev-vdW-DF2": 11.4, "RPBE": null}, "spread_in_decades": 0.1}, {"celsius": 250, "log10_per_second": {"r²SCAN+rVV10": 11.9, "rev-vdW-DF2": 11.9, "RPBE": null}, "spread_in_decades": 0.0}, {"celsius": 600, "log10_per_second": {"r²SCAN+rVV10": 12.1, "rev-vdW-DF2": 12.2, "RPBE": null}, "spread_in_decades": 0.1}]}]}, "notes": ["In the surface after the step the other adsorbed F atoms are in the lowest arrangement that was relaxed for this record, so the energies to the gas include their rearranging."], "states": {"about": "All of these are r²SCAN+rVV10's, unless a key names another method. An atom's number is its place in the cell, and a bonded neighbour is any atom within about 1.3 times the sum of the covalent radii, which at a saddle can be a mere contact. Energies count from the surface before the step, with any arriving gas far away. An imaginary wavenumber is from DFT's curvature along a direction that the optimiser's model gave, so its size is a lower limit. Where a molecule has no bound empty level, its LUMO is a state of its box. A d band's centre is taken from 10 eV below the Fermi level to 5 eV above. The dipole is the whole cell's, and is positive where its positive end is on top.", "in_order": [{"state": "the surface before the step", "is": "a minimum", "energy_eV": 0.0, "lengths_Å": {"W65–F73": 4.21, "W51–F73": 2.11, "W63–F73": 2.11}, "bonded_neighbours_Å": {"W51": "F73 2.11, 10 W at 2.59 to 3.18", "W63": "F73 2.11, 10 W at 2.57 to 3.18", "W65": "F66 1.90, F67 1.97, F68 1.97, F69 2.00, F70 2.00, W61 2.63, W50 2.63, W49 2.94, W62 2.94", "F73": "W51 2.11, W63 2.11"}, "bader_charges_e": {"W51": 0.34, "W63": 0.32, "W65": 2.08, "F73": -0.7}, "work_function_eV": 6.21, "d_band_centres_from_the_fermi_level_eV": {"W51": -0.36, "W63": -0.37, "W65": -0.64}, "dipole_e_Å": -0.7}, {"state": "the path's start", "is": "a minimum", "energy_eV": 0.24, "lengths_Å": {"W65–F73": 3.97, "W51–F73": 1.88, "W63–F73": 3.37}}, {"state": "the saddle", "is": "a saddle", "energy_eV": 1.61, "lengths_Å": {"W65–F73": 2.03, "W51–F73": 2.67, "W63–F73": 3.99}, "angles_deg": {"W51–F73–W65": 116, "W63–F73–W65": 106}, "imaginary_wavenumber_per_cm": 84, "bonded_neighbours_Å": {"W51": "10 W at 2.66 to 3.17", "W63": "10 W at 2.60 to 3.12", "W65": "F66 1.90, F70 2.00, F68 2.00, F73 2.03, F69 2.05, F67 2.18, W50 2.52, W61 2.88, W62 2.94, W49 3.16", "F73": "W65 2.03"}, "bader_charges_e": {"W51": 0.17, "W63": 0.08, "W65": 2.23, "F73": -0.69}, "work_function_eV": 6.23, "dipole_e_Å": -0.72, "other_bonds_since_the_reactants": "W54–F67 and W59–F75 formed"}, {"state": "the path's end", "is": "a minimum", "energy_eV": 1.53, "lengths_Å": {"W65–F73": 1.89, "W51–F73": 3.38, "W63–F73": 4.42}, "bonded_neighbours_Å": {"W51": "10 W at 2.63 to 3.13", "W63": "10 W at 2.60 to 3.12", "W65": "F73 1.89, F66 1.90, F68 1.99, F70 2.02, F69 2.08, F67 2.22, W50 2.58, W61 2.91, W62 2.99, W49 3.21", "F73": "W65 1.89"}, "bader_charges_e": {"W51": 0.09, "W63": 0.07, "W65": 2.32, "F73": -0.62}, "work_function_eV": 6.29, "dipole_e_Å": -0.75, "other_bonds_since_the_reactants": "W54–F67 and W59–F75 formed"}, {"state": "the surface after the step", "is": "a minimum", "bonded_neighbours_Å": {"W51": "F76 2.11, 10 W at 2.58 to 3.19", "W63": "F76 2.11, 10 W at 2.58 to 3.19"}, "bader_charges_e": {"W51": 0.27, "W63": 0.27}, "work_function_eV": 5.33, "dipole_e_Å": -0.14}, {"state": "the leaving gas", "is": "a molecule of WF₆", "lengths_Å": {"W65–F73": 1.84}, "bonded_neighbours_Å": {"W65": "F66 1.84, F69 1.84, F73 1.84, F68 1.84, F70 1.84, F67 1.84", "F73": "W65 1.84"}, "bader_charges_e": {"W65": 3.5, "F73": -0.58}, "homo_lumo_gap_eV": {"r²SCAN+rVV10": 5.94}}]}, "structures": {"about": "Positions in Å of the reacting groups and the atoms that hold them, with the vacuum along +z. The minima and saddles are r²SCAN+rVV10's. The slab is periodic in its plane, so two bonded atoms may be printed a cell apart.", "the path's start": "W49 3.59 5.19 12.65; W50 2.76 7.80 12.62; W51 1.78 10.30 12.77; W54 5.45 7.71 12.69; W61 0.89 5.11 12.61; W62 0.04 7.70 12.71; W63 -0.89 10.29 12.51; W65 1.85 6.43 14.68; F66 1.88 6.40 16.58; F67 3.04 7.99 14.78; F68 0.68 4.85 14.80; F69 3.48 5.27 14.81; F70 0.24 7.58 14.88; F73 1.72 10.40 14.65", "the saddle": "W49 3.63 5.17 12.65; W50 2.77 7.81 12.51; W51 1.78 10.28 12.62; W54 5.42 7.64 12.75; W61 0.94 5.17 12.64; W62 0.03 7.73 12.67; W63 -0.88 10.31 12.54; W65 1.96 6.89 14.72; F66 2.28 6.99 16.58; F67 3.97 7.71 14.46; F68 0.90 5.20 14.79; F69 3.37 5.39 14.76; F70 0.07 7.51 14.83; F73 2.01 8.91 14.90", "the path's end": "W49 3.64 5.16 12.64; W50 2.75 7.81 12.58; W51 1.79 10.31 12.57; W54 5.41 7.64 12.76; W61 0.93 5.17 12.64; W62 0.04 7.73 12.72; W63 -0.88 10.31 12.54; W65 1.94 6.80 14.82; F66 2.34 6.43 16.64; F67 3.93 7.73 14.46; F68 0.90 5.10 14.77; F69 3.41 5.34 14.71; F70 0.01 7.39 14.84; F73 1.94 8.58 15.46"}, "run_times": ["search for an adatom's site with the learned potential PET-MAD and D3(BJ), 2 runs (79 atoms): 548 to 865 s each on 16 vCPUs (AMD EPYC).", "r²SCAN+rVV10 relaxation, with the learned potential PET-MAD choosing the steps, 11 runs (72 to 79 atoms): 94 to 942 s each on 16 vCPUs (AMD EPYC, AMD EPYC 9755, Intel Xeon).", "r²SCAN+rVV10 single point, with a search for lower electronic states, 14 runs (72 to 79 atoms): 529 to 1,478 s each on 16 vCPUs (AMD EPYC, AMD EPYC 9755, Intel Xeon).", "r²SCAN+rVV10 relaxations of a molecule in the DFT code, from several shapes and spins (7 atoms): 57 s on 8 vCPUs (AMD EPYC).", "starts for a second search with the learned potential PET-MAD and D3(BJ), 2 runs (79 atoms): 267 to 279 s each on 8 vCPUs (AMD EPYC).", "searches for saddles and their ends with a learned potential, and not DFT, 7 runs (79 atoms): 55 to 124 s each on one shared H100.", "single points on a second search's paths with the learned potential PET-MAD and D3(BJ), 2 runs (79 atoms): 100 to 139 s each on 4 vCPUs (AMD EPYC).", "search for the step's paths with the learned potential PET-MAD and D3(BJ), 2 runs (79 atoms): 2,098 to 3,234 s each on 16 vCPUs (AMD EPYC, Intel Xeon).", "r²SCAN+rVV10 search for saddles and their ends in the DFT code, with the learned potential PET-MAD choosing the steps (79 atoms): 2,725 s on 16 vCPUs (AMD EPYC).", "relaxations with the learned potential PET-MAD and D3(BJ) (72 atoms): 470 s on 8 vCPUs (AMD EPYC).", "r²SCAN+rVV10 relaxation of a molecule in the DFT code, with the learned potential PET-MAD choosing the steps, 2 runs (7 atoms): 30 to 38 s each on 8 vCPUs (AMD EPYC, Intel Xeon).", "r²SCAN+rVV10 single point of a molecule in the DFT code, with a search for lower electronic states, 2 runs (7 atoms): 45 to 80 s each on 8 vCPUs (Intel Xeon).", "rev-vdW-DF2 single point of a molecule in the DFT code, with a search for lower electronic states (7 atoms): 37 s on 8 vCPUs (AMD EPYC).", "RPBE single point of a molecule in the DFT code, with a search for lower electronic states (7 atoms): 22 s on 8 vCPUs (AMD EPYC).", "rev-vdW-DF2 single point, with a search for lower electronic states, 2 runs (79 atoms): 583 to 804 s each on 16 vCPUs (Intel Xeon, Intel Xeon Platinum 8488C).", "RPBE single point, with a search for lower electronic states, 2 runs (79 atoms): 372 to 647 s each on 16 vCPUs (AMD EPYC, AMD EPYC 9755).", "rev-vdW-DF2 single points on 3 structures in the DFT code, with a search for lower electronic states (79 atoms): 1,553 s on 16 vCPUs (Intel Xeon).", "RPBE single points on 3 structures in the DFT code, with a search for lower electronic states (79 atoms): 1,677 s on 16 vCPUs (Intel Xeon).", "r²SCAN+rVV10 force constants by finite differences in the DFT code, 4 runs (72 to 79 atoms): 488 to 2,847 s each on 16 vCPUs (AMD EPYC, Intel Xeon).", "r²SCAN+rVV10 force constants by finite differences in the DFT code (7 atoms): 303 s on 8 vCPUs (AMD EPYC).", "search for paths from an adatom's other sides with the learned potential PET-MAD and D3(BJ) (79 atoms): 2,583 s on 16 vCPUs (AMD EPYC).", "relaxations with a learned potential, and not DFT (79 atoms): 1 s on one shared H100.", "r²SCAN+rVV10 rough relaxation of a proposed saddle across its mode in the DFT code, with the learned potential PET-MAD choosing the steps (79 atoms): 93 s on 16 vCPUs (AMD EPYC)."]}